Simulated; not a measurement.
{"formula": "CmI3", "space_group": "R-3", "property": "band gap", "method": {"name": "HSE06, without phonons or spin–orbit coupling, but for the values that name the coupling", "program": "dft", "known_error": "We have no test on such magnets, and in our tests on four magnetic dioxides of actinides HSE06 missed the measured gap by 0.3 eV on average."}, "notes": ["That is with the moments along c, and is only an estimate, since a magnet's band edges may be other states in the two methods.", "Coordinates of k are in the reciprocal axes of the conventional cell.", "The remaining notes are on the crystal's structure and ground state.", "Nearly all the compounds of Cm from which the hull is built are copies of like elements' compounds, so a missing competing phase is likelier than usual.", "r²SCAN+rVV10 can choose the wrong magnetic order, or give one to a crystal that really has none."], "structure": {"cell": {"a": 7.626, "c": 20.905}, "sites": [["Cm", "6c", 0, 0, 0.1663], ["I", "18f", 0.001, 0.3415, 0.4148]], "relaxed_in": "r²SCAN+rVV10", "starting_structure": "a guess, made by putting other elements into another crystal's structure, with its cell estimated from like compounds, by learned potentials and a fit to DFT's volumes"}, "values": {"band_gap_eV": 3.76, "gap_type": "indirect", "valence_top_at": "Γ", "conduction_bottom_at": "zone-boundary point k = (0, 0.5, 1)", "least_direct_gap_eV": 4.05, "least_direct_gap_at": "zone-boundary point k = (0, 0.5, 1)", "band_gap_with_spin_orbit_eV": 3.19}, "ground_state": {"method": "r²SCAN+rVV10", "program": "dft", "energy_above_hull_meV_per_atom": 11, "band_gap_eV": 2.71, "band_gap_with_spin_orbit_eV": 2.14, "magnetic_order": "antiferromagnetic"}, "notes_on_the_results": {"notes": ["The gap with spin–orbit coupling is HSE06's, less the 0.57 eV that the coupling takes from the gap in r²SCAN+rVV10 on this structure.", "The remaining notes are on the crystal's structure and ground state.", "The crystal lies 11 meV per atom above another structure of this formula, one built by analogy with a form of CeI₃, in space group Cmcm."]}, "run_times": {"this_property": ["HSE06 single point with band energies (8 atoms, 25 k-points, bands at 3 k-points, spin-polarised): 3.8 min on 16 vCPUs (Intel Xeon)."]}}